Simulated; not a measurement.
{"formula": "Ba2ZrSe2S2", "space_group": "I4/mmm", "property": "spin–orbit splittings at the band edges", "method": {"name": "r²SCAN with spin–orbit coupling", "program": "dft", "known_error": "In our tests on 11 semiconductors with no atom heavier than tellurium, r²SCAN's split-off energies were typically 5% under the measured ones (in Carrier and Wei, arXiv:cond-mat/0403409), while its gaps are usually too narrow, and its spin splittings have had only one test against measurement (Sakano et al., arXiv:1205.3005)."}, "notes": ["The bands, and so the gap, were made self-consistent with spin–orbit coupling, with no atom moved.", "The crystal has an inversion, which with time reversal keeps every level twofold, so no band's spins are split."], "caution": "The crystal's structure or ground state is in some doubt; see the notes after the results.", "structure": {"cell": {"a": 4.973, "c": 16.377}, "sites": [["Ba", "4e", 0, 0, 0.3614], ["Zr", "2a", 0, 0, 0], ["Se", "4e", 0, 0, 0.1654], ["S", "4c", 0, 0.5, 0]], "relaxed_in": "r²SCAN+rVV10", "starting_structure": "a calculated one, made by putting other elements into a structure from the Materials Project or the Crystallography Open Database and relaxing it with the learned potential PET-OMat"}, "values": {"r²SCAN_gap_without_the_coupling_eV": 0.74, "r²SCAN_gap_with_the_coupling_eV": 0.65, "valence_top_at": "Γ", "conduction_bottom_at": "Γ", "valence_split_off_energy_eV": 0.36, "valence_spin_splitting_meV": 0, "valence_spin_splitting_coefficient_α_eV_Å": 0, "conduction_spin_splitting_meV": 0, "conduction_spin_splitting_coefficient_α_eV_Å": 0}, "ground_state": {"method": "r²SCAN+rVV10", "program": "dft", "energy_above_hull_meV_per_atom": 0, "magnetic_order": "none"}, "notes_on_the_results": {"notes": ["Without the coupling, the valence edge at Γ has three levels within 105 meV. With it, the second pair of levels there lies 84 meV lower than the first, and the third 410 meV lower. That fits one threefold level which the crystal field has split, with a split-off energy of 359 meV, though the levels' orbitals weren't examined.", "Without the coupling, the conduction edge isn't a threefold level that lies clear of the other bands, so it gets no split-off energy.", "The remaining notes are on the crystal's structure and ground state.", "At its size, the gap in r²SCAN+rVV10 is typically 20 to 40% too narrow, by our tests, and can be under half the real one."]}, "run_times": {"this_property": ["r²SCAN single point, 2 runs (7 atoms): 5 s (75 k-points) and 6 s (243 k-points) on 4 vCPUs (AMD EPYC).", "r²SCAN single point with band energies, 2 runs (7 atoms, 147 k-points): 5 s (bands at 7 k-points) and 9 s (bands at 65 k-points) on 4 vCPUs (AMD EPYC).", "r²SCAN+SOC single point with band energies (7 atoms, 72 k-points, with a search for the band edges over many further k-points): 9 s on 16 vCPUs (AMD EPYC).", "Together these used 4.1 vCPU-minutes."]}}